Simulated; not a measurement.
{"formula": "Cs3U2O6(PO4)", "space_group": "C2/c", "property": "surface energy and band edges", "of": {"face": "(1 0 0)", "terminations": ["O, with Cs at 0.68 Å beneath it as cut", "O, with O at 0.30 Å, O at 0.64 Å and CsUP at 1.16 Å beneath it as cut"]}, "method": {"name": "r²SCAN on a slab, with HSE06 for the band edges that are marked so", "program": "dft", "known_error": "In our tests on ten faces, ionisation energies were on average 0.4 eV off in HSE06 and 0.8 in r²SCAN, and up to 1.1 and 1.7 too low (MgO), and seven faces' affinities 0.3 and 0.4 eV off on average, and up to 0.9 and 1.2; the surface energy is untested."}, "notes": ["The band edges are the crystal's own, and leave out the face's states in the gap, which either side may hold.", "The cut breaks 11.8 Cs–O (3.09 to 3.52 Å) and 3.9 U–O (2.16 to 2.41 Å) bonds per nm², for the two new faces together.", "The slab's two sides differ, so its energy and stress are their means, and any pair of numbers is in the order of the terminations.", "The slab is bare and stoichiometric. A learned potential (PET-OMat) chose its cut and starting positions, from which r²SCAN relaxed it, with its middle held. A reconstruction may have been missed.", "The remaining notes are on the crystal's structure and ground state.", "Where empty 5f levels set the gap, that in r²SCAN can be far narrower than a hybrid functional's, and we haven't tested it against measurement.", "With spin–orbit coupling a gap in r²SCAN is usually too narrow, so it needn't be nearer the real one than the gap without."], "caution": "Some of these results are doubtful; see the notes after them.", "structure": {"cell": {"a": 13.662, "b": 8.174, "c": 12.469, "beta": 114.49}, "sites": [["Cs", "4a", 0, 0, 0], ["Cs", "8f", 0.2027, 0.2117, 0.3179], ["U", "4b", 0, 0.5, 0], ["U", "4c", 0.25, 0.25, 0], ["P", "4e", 0, 0.737, 0.25], ["O", "8f", 0.0422, 0.3683, 0.676], ["O", "8f", 0.0695, 0.3331, 0.4577], ["O", "8f", 0.0936, 0.1546, 0.8334], ["O", "8f", 0.1477, 0.3606, 0.0708], ["O", "8f", 0.2427, 0.057, 0.0735]], "relaxed_in": "r²SCAN", "starting_structure": "a calculated one from the Materials Project", "slab": {"atoms": 96, "thickness_A": 18.6, "surface_cell": {"a": 8.17, "b": 12.47, "gamma": 90.0}}}, "values": {"mean_surface_energy_J_per_m2": 0.47, "ionisation_energy_eV": [5.33, 6.03], "electron_affinity_eV": [2.82, 3.52], "ionisation_energy_hse06_eV": [6.22, 6.82], "electron_affinity_hse06_eV": [1.93, 2.53], "filled_surface_states_above_valence_top_eV": 0.48, "mean_tensile_surface_stress_averaged_over_directions_N_per_m": 0.5, "outer_atoms_move_out_from_slab_middle_A": [{"O": -0.33}, {"O": -0.44}]}, "ground_state": {"method": "r²SCAN", "program": "dft", "energy_above_hull_meV_per_atom": 0, "magnetic_order": "none"}, "notes_on_the_results": {"notes": ["Relaxing moves O atoms by up to 1.4 Å, so the values are of a face that has rearranged, and may no longer end as it was cut.", "The band edges in HSE06 rest on its gap for the crystal, of 4.29 eV. Spin–orbit coupling, which is left out, may narrow this gap, as it does those of UO₃'s forms by 0.4 to 1.0 eV (Wei et al., 2025). Without it, HSE06's gaps for four of those are 0.3 to 1.3 eV wider than the measured ones. A uranyl group also absorbs light from about 2.5 eV (Skrodzki et al., 2018, Sci. Rep. 8, 11629), by an excitation within the group, which a band gap leaves out.", "The values leave out spin–orbit coupling, which takes the crystal's gap from 2.51 to 2.03 eV, and can move both band edges."]}, "run_times": {"this_property": ["The learned potential PET-OMat, first guess at the structure, which DFT may not use (32 atoms): 11 s on 4 vCPUs (AMD EPYC).", "The learned potential PET-OMat, screening and relaxations of candidate slabs, 5 runs (at most 128 atoms): from 2.2 min (1 face) to 17 min (13 faces) on 16 vCPUs (Intel Xeon), summing to 36 min.", "r²SCAN single point, 30 runs: from 12 s (32 atoms, 3×3×3 k-mesh) to 6.8 min (96 atoms, 35 k-points, cell with vacuum) on 16 vCPUs (AMD EPYC), summing to 69 min.", "r²SCAN single point, 3 runs (32 atoms, 24 k-points): 29 to 46 s each on 4 vCPUs, summing to 1.8 min.", "r²SCAN single point, 2 runs (192 atoms, 20 k-points, cell with vacuum): 12 to 13 min each on 32 vCPUs (AMD EPYC).", "r²SCAN relaxation in a fixed cell, 4 runs (4 k-points, cell with vacuum): from 60 s (64 atoms, 7 steps) to 7.4 min (192 atoms, 7 steps) on 16 vCPUs (AMD EPYC), summing to 14 min.", "r²SCAN single point with band energies, 2 runs (bands at 14 k-points, cell with vacuum): 2.0 min (96 atoms, 6 k-points) and 9.3 min (192 atoms, 4 k-points) on 16 vCPUs (AMD EPYC).", "r²SCAN single point with band energies, 2 runs (32 atoms, bands at 1 k-point): 17 s (15 k-points) and 20 s (18 k-points) on 4 vCPUs (AMD EPYC).", "HSE06 single point with band energies (32 atoms, 18 k-points, bands at 5 k-points): 3.8 min on 32 vCPUs (AMD EPYC).", "HSE06 single point (64 atoms, 2 k-points, cell with vacuum): 13 min on 16 vCPUs (AMD EPYC).", "HSE06 single point, out of memory (128 atoms, 4 k-points, cell with vacuum): 23 s on 16 vCPUs (AMD EPYC).", "Together these used 54 vCPU-hours.", "These runs were for 8 cuts of its faces together."]}}